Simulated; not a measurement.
{"film": "amorphous In–Ga–Zn oxide (In:Ga:Zn = 2:1:2)", "defect": "one H in an oxygen vacancy", "method": "Plane-wave PAW DFT in VASP 6.6.1, with the potentials In_d, Ga_d_GW, Zn, O and H, at 450 eV, in a periodic amorphous cell of about 72 metal atoms, made self-consistent at the one k-point (¼, ¼, ¼). Each run begins with a rough one in PBEsol, which in a charged cell gives a BRMIX warning, as it starts from neutral atoms. Every run is a single point at a structure that r²SCAN relaxed in our DFT code, in a cell that a learned potential had quenched. A defect's structure is a minimum from a search about one site. It needn't be the lowest there, nor its charge the stable one. The cell has one defect for about 100 O, and a uniform background cancels any charge. Its O are matched to the perfect film's by the least movement, which also names any vacant site, and a distance from the defect is from the nearest of that site and its H. r²SCAN and LAK are meta-GGAs, and HSE06 is a screened hybrid. A quadrupole coupling, as NMR sees it, is C_Q = eQV_zz/h, where V_zz is the largest principal value in size of the electric field gradient at the nucleus, with the atoms at rest and no spin. η is that tensor's asymmetry, from 0 to 1, and near 1 the sign of C_Q means little. Q is 2.85783 for ²H, −25.58 for ¹⁷O, 772 for ¹¹⁵In, 107 for ⁷¹Ga and 122 for ⁶⁷Zn, in mb (Pyykkö, Mol. Phys. 116, 1328, 2018), the last good to 8%. The cores are frozen, so their polarisation is left out. The atoms described are any H, any hydroxyl's O, the nearest metal to any H on metal and, where electrons are trapped, the nearby metal or pair of metals whose spheres gain most s electrons in r²SCAN. Beside an H, those must also match the metals that hold the electrons in our DFT code. If that leaves no O or no metal, the most changed one is added, which is that within 4 Å whose 1s level the defect moves most, up or down. In, Ga and Zn count as bonded to O within 2.65, 2.35 and 2.5 Å, and to H within 2.45, 2.2 and 2.25, and H to O within 1.3.", "film's_making": "The film is modelled by 7 cubic, periodic and stoichiometric cells of 161 atoms, with no surface and no hydrogen of their own. A learned potential cooled each from a melt, at 10 K/ps from 1,900 to 700 K, at no pressure. 1 more of this film's cells was dropped for beginning to crystallise. r²SCAN relaxed the cells to zero pressure, though a cube keeps a shear stress of about 1 GPa, and aged them: it put a vacancy (neutral, and +2) or a proton at each O, or a hydride beside each metal atom, relaxed, undid that and relaxed again, and kept any form that was over 0.04 eV lower with no O–O or metal–metal bond. A wider search can still find lower ones. A sputtered or ALD film isn't made so, and its structure may differ.", "known_errors": "Against PySCF's r²SCAN with all electrons in 11 small molecules, the gradients at In, Ga and Zn were on average 10 to 12% too small with the usual potentials, and 2 to 4% with semicore ones, which free the next s and p shells. With either they were about 4% too small at O, and 3% too large at H. In four cells of amorphous InGaZnO₄, semicore potentials raised In's by 10%, Ga's by 9% and Zn's by 4%. No value here is corrected for that. In five defects' cells with the usual potentials, a cutoff of 600 eV or four k-points moved an element's in r²SCAN by under 1% on average. No larger cell was tried, and no second code has repeated a film.", "lab_check": "Against seven measured couplings of Zn, Ga and O in crystalline oxides and hydroxides, r²SCAN's median miss was 20%, which misses our bar of 15%, LAK's 20% and HSE06's 18%. r²SCAN's were 20 to 26% too small at three Ga, 43% at the one Zn, and up to 17% too large at three O. With semicore potentials, which we tried afterwards, its median miss was 18%. We found none at In or H, or in a film.", "series": "Quadrupole couplings: single H atoms in oxygen vacancies in amorphous In–Ga–Zn oxide (In:Ga:Zn = 2:1:2)", "cell": {"name": "cell 6, site 87", "atoms_with_no_defect": "In28 Ga14 Zn28 O91", "side_Å": 12.82, "film's_density_g/cm³": 6.03}, "charge": "+1", "hydrogen_is": "H on metal", "metals_about_the_vacant_site_in_the_perfect_film": "In3Zn", "atoms_within_4_Å_of_the_defect_or_described_below,_by_their_numbers_in_this_cell,_xyz_in_Å": "the vacant site: -0.12 -0.42 -0.18; H 160: 0.00 0.00 0.00; Zn 46: -0.54 1.14 1.02; In 0: 1.39 -0.65 -1.09; O 141: -0.42 -1.65 -1.90; In 12: -2.24 -0.79 -0.73; O 79: 2.13 -1.21 0.97; O 156: -2.39 1.27 0.27; O 93: -2.35 -2.04 0.91; O 89: 0.99 0.80 -2.70; O 152: 0.64 2.64 1.25; O 76: -1.38 0.60 2.77; O 120: -0.65 2.85 -1.45; O 94: -2.13 0.61 -2.56; Ga 35: -0.63 1.71 -2.90; O 88: 3.42 0.57 -0.94; Zn 55: 3.55 0.08 0.98; Zn 69: -0.48 -3.62 -2.03; O 137: 2.73 -2.06 -1.94; In 14: -1.09 -3.65 1.50; In 10: -1.87 -1.36 -3.65", "about_this_form": ["The film doesn't go back once this defect is undone, so its changes include a lasting rearrangement."], "nuclei": [{"nucleus": "²H of atom 160", "is": "an H on metal", "neighbours_(and_how_many_O_each_metal_has)": "Zn at 1.63 Å (3 O), In at 1.88 Å (5 O); nearest O at 2.56 and 2.63 Å", "C_Q_MHz": {"r²SCAN": 0.082, "LAK": 0.084, "HSE06": 0.084}, "η": {"r²SCAN": 0.23, "LAK": 0.23, "HSE06": 0.23}}, {"nucleus": "¹⁷O of atom 76", "is": "the most changed O within 4 Å", "neighbours_(and_how_many_O_each_metal_has)": "Ga at 1.82 Å (4 O), Zn at 2.02 Å (3 O), In at 2.31 Å (6 O), In at 2.42 Å (6 O)", "from_the_defect_Å": 3.15, "in_the_perfect_film": "Ga at 1.85 Å (5 O), Zn at 1.97 Å (4 O), In at 2.20 Å (6 O), In at 2.58 Å (6 O)", "moved_from_there_Å": 0.28, "in_the_perfect_film_in_r²SCAN": {"C_Q_MHz": 3.64, "η": 0.69}, "C_Q_MHz": {"r²SCAN": -2.7, "LAK": -2.54, "HSE06": -2.84}, "η": {"r²SCAN": 0.84, "LAK": 0.79, "HSE06": 0.86}}, {"nucleus": "⁶⁷Zn of atom 46", "is": "the nearest metal to an H on metal", "neighbours": "O at 1.92, 2.00 and 2.02 Å; H at 1.63 Å; nearest metal In at 3.05 Å", "from_the_defect_Å": 1.63, "in_the_perfect_film": "O at 1.93, 1.97, 2.01 and 2.02 Å; nearest metal In at 2.92 Å", "moved_from_there_Å": 0.16, "in_the_perfect_film_in_r²SCAN": {"C_Q_MHz": 16.5, "η": 0.73}, "C_Q_MHz": {"r²SCAN": 17.6, "LAK": 18.0, "HSE06": 18.2}, "η": {"r²SCAN": 0.75, "LAK": 0.72, "HSE06": 0.75}}], "other_atoms_within_4_Å": {"columns": "the atom (and its neighbours), its distance from the defect in Å, C_Q in MHz in the perfect film in r²SCAN, the same here in r²SCAN, LAK and HSE06, and η here in r²SCAN", "rows": ["In 0 (5 O and 1 H, was 5 O) 1.78 -54 -170 -170 -176 0.84", "O 141 (In3Zn, was In2GaZn) 2.14 -3.58 2.03 1.86 2.20 0.55", "In 12 (6 O) 2.22 93 -150 -150 -159 0.73", "O 79 (In2Zn) 2.63 5.64 5.54 5.17 5.81 0.65", "O 156 (In3Zn) 2.72 -2.43 -2.44 -2.31 -2.63 0.29", "O 93 (In3) 2.97 2.95 4.01 3.69 4.27 0.82", "O 89 (In2Ga) 2.98 -2.80 4.91 4.50 5.25 0.15", "O 152 (GaZn2, was InGaZn2) 2.99 -2.19 2.25 -2.10 -2.40 1.00", "O 120 (In2Ga) 3.26 4.79 5.48 5.14 5.72 0.43", "O 94 (In3Ga) 3.28 -4.46 -3.78 -3.62 -3.91 0.91", "Ga 35 (4 O) 3.42 -14.1 -8.9 -9.0 -9.4 0.75", "O 88 (In2Zn2) 3.59 1.64 2.12 2.08 2.21 0.49", "Zn 55 (4 O) 3.68 -15.8 -15.6 -15.7 -16.4 0.10", "Zn 69 (4 O) 3.71 -25.7 24.8 25.3 25.0 0.14", "O 137 (In3Zn) 3.72 -2.40 -1.51 -1.38 -1.70 0.97", "In 14 (5 O, was 6 O) 3.76 -143 -359 -355 -380 0.82", "In 10 (6 O) 4.00 -310 -218 -217 -231 0.39"]}, "run_times": ["r²SCAN ground state, with core levels and field gradients, in VASP, 2 runs (161 atoms): 430 to 481 s each on 16 vCPUs (AMD EPYC, Intel Xeon).", "LAK ground state, with core levels and field gradients, in VASP (161 atoms): 465 s on 16 vCPUs (Intel Xeon).", "HSE06 ground state, with core levels and field gradients, in VASP (161 atoms): 2,535 s on 16 vCPUs (AMD EPYC)."]}